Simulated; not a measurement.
{"formula": "BiSc4Te2Se", "space_group": "P2/m", "property": "optical response and colour of a metal", "method": {"name": "r²SCAN", "program": "dft", "known_error": "In our tests on 21 metals, its reflectance near 633 nm missed the measured one by 4 percentage points in the median, but by 19 to 28 in copper, TiN and AuAl₂, and in an earlier test by 38 in VN."}, "notes": ["The spectrum is that of independent particles, without local fields or spin–orbit coupling. The free electrons' damping isn't calculated, but taken as 0.1 eV. The transitions between bands are smeared by 0.1 eV, and their lifetimes, which would smooth peaks and dips, are left out.", "A reflectance is a flat surface's at normal incidence, and the colour is that of its mirror reflection in daylight. They and ε are means over polarisations. The film is free-standing and has that mean ε, and the sunlight is AM1.5G. The sphere is far smaller than the wavelength, and a value for a range is a mean over photon energy. The dip is the lowest clear local minimum from 390 to 750 nm, and its place is only rough.", "The lowest plasmon is taken as the first energy at which ε₁ rises through zero with an ε₂ under 2, or under 5 if that zero is sharp. The strongest peak of energy loss can lie far higher. Over 8 eV ε₁ often grazes zero, so the plasmon can be many eV wide, and another zero could have counted. Its energy hasn't been tested against measurement."], "structure": {"cell": {"a": 7.145, "b": 4.092, "c": 7.142, "beta": 109.24}, "sites": [["Bi", "1a", 0, 0, 0], ["Sc", "2m", 0.2219, 0, 0.7219], ["Sc", "2n", 0.2335, 0.5, 0.2654], ["Te", "1e", 0.5, 0.5, 0], ["Te", "1g", 0.5, 0, 0.5], ["Se", "1f", 0, 0.5, 0.5]], "relaxed_in": "r²SCAN", "starting_structure": "a calculated one from the Alexandria database"}, "values": {"unscreened_plasma_energy_of_free_electrons_eV": 3.08, "least_unscreened_plasma_energy_over_polarisations_eV": 2.59, "polarisation_of_plasmon_and_onset": "in the direction in which the crystal conducts best", "lowest_plasmon_eV": 16.33, "interband_onset_eV": null, "reflectance_percent": {"450 nm": 33, "550 nm": 30, "633 nm": 34, "650 nm": 34}, "permittivity_at_633_nm": {"ε1": 2.9, "ε2": 8.2}, "dip_in_reflectance": {"wavelength_nm": 540, "reflectance_percent": 30}, "interband_ε2": {"0.5 eV": 18, "0.75 eV": 19, "1 eV": 18, "1.25 eV": 12, "1.5 eV": 11, "2 eV": 7.9, "3 eV": 8.5, "5 eV": 7.6}, "colour_CIELAB": {"L*": 62, "a*": 4, "b*": -3, "C*": 4}, "sunlight_absorbed_by_an_opaque_piece_percent": 58, "daylight_through_a_10_nm_film_percent": 49, "width_of_hyperbolic_range_eV": 0.1, "absorption_of_a_small_sphere_in_water_um2_per_um3": {"400 to 700 nm": 16, "700 to 1350 nm": 11}, "mean_interband_ε2_from_800_to_2500_nm": 16}, "ground_state": {"method": "r²SCAN", "program": "dft", "energy_above_hull_meV_per_atom": 74, "magnetic_order": "none"}, "notes_on_the_results": {"notes": ["The free electrons' plasma energy is 3.08 eV (3.4 along b, 3.1 at 21° from a and 2.6 at 40° from c). The plasmon is given for light polarised in the direction in which the crystal conducts best. That polarisation's ε₁ first rises through zero at 1.38 eV, but with an ε₂ of 8.3 that is too damped to count as a plasmon. The lowest zero that is sharp, or has little loss, is the plasmon at 16.33 eV.", "Up to 8 eV, the mean ε₂ of the transitions between bands has a local peak of 9.5 at 4.1 eV. For light polarised in the direction in which the crystal conducts best, the ε₂ of the transitions between bands is already over 1 at 0.3 eV, the lowest energy that is looked at, so no onset is given. A clear window, in which it stays under 1 just above the plasmon, is looked for only where the plasmon lies under 5 eV.", "At 633 nm, depending on the polarisation, the reflectance runs from 31 to 38%, a contrast of 7 points.", "The absorption of a small sphere of it in water has no strong, clear peak between 0.5 and 5 eV, but rises to 49 μm² per μm³ by 5 eV. The sphere's plasmon needs ε₁ near −3.5 and a small ε₂.", "From 0.64 eV to 0.74 eV the crystal is hyperbolic: ε₁ is negative for one polarisation and positive for another, and in both larger in size than ε₂. The loss matters least at 0.68 eV, where ε is −26 + 14i along b and 17 + 14i nearly perpendicular to the ab plane. Its lower end is set by the positive ε₁, and just beyond it ε is 12 + 13i at 32° from c. Its upper end is set by the positive ε₁, and just beyond it ε is 22 + 22i nearly perpendicular to the ab plane."]}, "run_times": {"this_property": ["r²SCAN single point with independent-particle optics (8 atoms, 324 k-points, 129 bands, k·p interpolation between the k-points): 2.5 min on 4 vCPUs (AMD EPYC)."]}}